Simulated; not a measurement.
{"formula": "Sc3IrGa2Al3", "space_group": "P-62m", "property": "Mössbauer parameters", "of": {"nucleus": "193Ir"}, "method": {"name": "r²SCAN", "program": "dft", "known_error": "These runs use's own PAW data, which differ from the ground state's."}, "notes": ["Spin–orbit coupling is left out, which can move the gradients at and beside Ir. In our tests it moved some heavy elements' by next to nothing, and Bi's in Bi₂Se₃ by over half."], "structure": {"cell": {"a": 6.656, "c": 4.118}, "sites": [["Sc", "3f", 0.4191, 0, 0], ["Ir", "1a", 0, 0, 0], ["Ga", "2d", "1/3", "2/3", 0.5], ["Al", "3g", 0.7635, 0, 0.5]], "relaxed_in": "r²SCAN", "starting_structure": "a guess, made by putting other elements into another crystal's structure, and relaxing or resizing it with learned potentials"}, "values": {"sites": {"Ir": {"isomer_shift_mm_per_s": 0.98, "quadrupole_splitting_mm_per_s": -1.43, "Vzz_1e21_V_per_m2": -9.3, "asymmetry": 0, "Vzz_axis": "along c"}}}, "ground_state": {"method": "r²SCAN", "program": "dft", "energy_above_hull_meV_per_atom": 0, "magnetic_order": "none"}, "notes_on_the_results": {"notes": ["The parameters are for atoms at rest. Velocities are for the γ ray of 73 keV. The splitting has the sign of eQVzz, for the ground level's tabulated quadrupole moment Q of +751 mb (Stone, IAEA, INDC(NDS)-0833, 2021).", "By Löwdin's projections in the DFT code, Ir's d orbitals hold 8.17 electrons, and dxy + dx²−y² − (dxz + dyz)/2 − dz² is +0.06, with z along the axis of Vzz. These counts move charge from anions to cations, so they compare only between sites with like neighbours, and to about 0.03 electron. A positive imbalance makes Vzz more positive, but uneven p orbitals, which aren't counted, often outweigh it.", "The isomer shift is against Ir metal, from the density at the nucleus by a straight line that is fitted to the measured shifts of 7 sites. So few sites make the known error itself unsure, and five of them are complex ions, which we calculated in salts of our own choice."]}, "run_times": {"this_property": ["r²SCAN single point with electric field gradients (9 atoms, 2,940 k-points): 97 s on 4 vCPUs (Intel Xeon).", "r²SCAN single point with electric field gradients on a coarser k-mesh as a check (9 atoms, 1,600 k-points): 45 s on 4 vCPUs (Intel Xeon).", "r²SCAN single point (9 atoms, 768 k-points): 24 s on 4 vCPUs (AMD EPYC).", "Together these used 11 vCPU-minutes."]}}